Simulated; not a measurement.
{"formula": "SrTeSe2", "space_group": "Pm", "property": "point defect", "of": {"defect": "I on Se's site", "site": ["Se", "2c", -0.0094, 0.25, 0.6492]}, "method": {"name": "r²SCAN+rVV10 supercell at one k-point, searched from several starting structures in PBEsol, corrected for its size, and set against HSE06's band edges", "program": "VASP 6.6.1, with our DFT code for the band edges and the permittivity, and pydefect 0.10.1 for the correction"}, "notes": ["Charges from +1 to −1 were calculated, in a supercell of 48 atoms whose images lie 11.5 Å apart. There, at one mean-value k-point, away from Γ, VASP relaxed eleven defect structures with PBEsol, and then, with r²SCAN+rVV10, the best at each charge that the defect held. A relaxation stops, often at its first step in the second functional, once it is predicted to gain under 4 meV more in the first or 8 meV in the second, and that gain is counted. One that runs out of steps may have up to 50 meV left. The size correction (after Kumagai and Oba) uses a static permittivity of 9 to 41 by axis. Of two sites it is on the one that is lowest at a charge of +1, by 0.03 eV in PBEsol. Its other charges were started only there, and on another site its levels may differ.", "Only the nearest neighbours are listed, so longer bonds may be left out.", "The remaining notes are on the crystal's structure and ground state.", "Without spin–orbit coupling, a narrow gap in r²SCAN+rVV10 of a compound of Sb, Te, Hg or Tl can be too wide as well as too narrow.", "With spin–orbit coupling a gap in r²SCAN+rVV10 is usually too narrow, so it needn't be nearer the real one than the gap without."], "caution": "Some of these results are doubtful; see the notes after them.", "structure": {"cell": {"a": 4.434, "b": 7.746, "c": 7.077, "beta": 92.34}, "sites": [["Sr", "1a", 0, 0, 0], ["Sr", "1b", 0.0126, 0.5, 0.3013], ["Te", "1a", 0.2559, 0, 0.4734], ["Te", "1b", 0.3258, 0.5, 0.8731], ["Se", "2c", -0.0094, 0.25, 0.6492], ["Se", "2c", 0.5133, 0.2546, 0.1405]], "relaxed_in": "r²SCAN+rVV10", "starting_structure": "a calculated one from the Alexandria database"}, "values": {"host_band_gap_eV": 0.94, "stable_charges": [1, 0], "transition_levels": [{"charges": "+1/0", "above_valence_band_eV": 0.93, "below_conduction_band_eV": 0.01, "kind": "shallow donor"}], "formation_energy_with_fermi_level_at_valence_band_top_eV": {"+1": 0.77, "0": 1.7}, "formation_energy_with_fermi_level_in_mid_gap_eV": 1.24, "growth_for_these_energies": {"favours_the_defect": "most", "chemical_potentials_from_elements_at_0_K_eV": {"I": -1.06, "Se": -0.09}, "in_equilibrium_with": ["the phases into which the crystal would decompose, in its place", "I₂ gas at 1000 K and 1 bar", "elemental Te", "solid SrSe from the Materials Project", "solid SrTeSe₃ (structure by analogy)"]}}, "ground_state": {"method": "r²SCAN+rVV10", "program": "our DFT code", "energy_above_hull_meV_per_atom": 56, "magnetic_order": "none"}, "notes_on_the_results": {"notes": ["Aligned by the mean electrostatic potential, HSE06's valence-band top lies 0.21 eV below r²SCAN+rVV10's, and its conduction-band bottom 0.14 eV above r²SCAN+rVV10's, whose gap is 0.59 eV with the supercell's settings. These values leave out spin–orbit coupling, which narrows the ground state's gap by 0.12 eV. Unless it is said below, a deep level stays put while those edges move, so its depth changes by that edge's shift.", "The level (+1/0) is shallow: no deeper state of its electron was found by a search that began in PBEsol, and a hydrogen-like model with a calculated band mass of 0.28 free-electron masses binds it by under 0.01 eV.", "At a charge of +1, it has 2 Te at 3.10 to 3.19 Å and 2 Sr at 3.23 to 3.27 Å, where Se had 2 Te at 2.61 to 2.88 Å and 2 Sr at 3.14 Å.", "These energies put the crystal 56 meV per atom above its competing phases of other formulas, so it is taken as level with them, which narrows the chemical potentials' range or fixes them.", "At a charge of −1 the extra electrons spread widely from each of the search's usual starting structures that settled in PBEsol, whose conduction band lies too low. So four distorted starting structures were relaxed again at a k-point where that band lies 0.35 eV higher. None gave a settled structure with those electrons localised in the gap. A DX centre isn't ruled out.", "I₂ is taken as no richer than at 1000 K and 1 bar, and all else is at 0 K. No growth is in equilibrium with so unstable a crystal. Its own atoms' chemical potentials are on average 0.06 eV higher than those that are used, and one element's may be many times that, which would shift the formation energies, but not the levels."], "on_the_method": {"known_error": "Twenty donors' levels were 0.15 eV from measured ones on average, but the seven deeper than 0.1 eV were 0.4 off and the worst 1.4; formation energies were 0.5 eV off for Schottky and Frenkel pairs, nearly all in halides, and a like calculation of neutral oxygen vacancies was 0.8 eV off."}}, "run_times": {"this_property": ["Our DFT code, r²SCAN single point, 2 runs (8 atoms): 14 s (45 k-points) and 21 s (168 k-points) on 4 vCPUs (AMD EPYC).", "Our DFT code, r²SCAN single point with band energies (8 atoms, 90 k-points, bands at 176 k-points): 17 s on 16 vCPUs (AMD EPYC).", "Our DFT code, r²SCAN single point with band energies, 2 runs (8 atoms, 90 k-points): 19 s (bands at 20 k-points) and 25 s (bands at 30 k-points) on 4 vCPUs (AMD EPYC).", "Our DFT code, HSE06 single point with band energies (8 atoms, 72 k-points, bands at 4 k-points): 2.3 min on 16 vCPUs (AMD EPYC).", "Our DFT code, r²SCAN single point with band energies (8 atoms, 84 k-points, bands at 4 k-points): 17 s on 4 vCPUs (Intel Xeon).", "Our DFT code, r²SCAN DFPT Γ-point phonons, permittivity and Born charges with their ground state (8 atoms, 90 k-points, 420-point k-mesh for the density and further k-points of its own for the field's response): 90 s on 16 vCPUs (AMD EPYC).", "pydefect, finite-size charge corrections, 10 runs: 2 s each on 4 vCPUs (AMD EPYC), summing to 20 s.", "Its runs, timed or not, include those on the perfect crystal, and any on an element, but not those behind its hull of competing phases."]}}